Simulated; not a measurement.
{"formula": "Ca8PdSn2", "space_group": "C2/m", "property": "orbital make-up of the electronic states", "method": {"name": "r²SCAN, with Löwdin's projections of the states", "program": "our DFT code", "known_error": "In our tests on 61 crystals, our DFT code and VASP agreed within 0.05 eV on a centre and 1 point on a share nine times in ten, but another choice of orbitals often changes a share by 10 to 60% of itself, and typically moves a centre by 0.1 eV, or by 0.3 for an early metal's d and 0.7 for a metal's p."}, "notes": ["Our DFT code projects the states on free atoms' orbitals, made orthogonal by Löwdin's method, and our own script averages over energy, so counts and shares are approximate.", "A shell's centre is the mean energy of the middle 80% of its filled states, over all its element's atoms, and its marks are the means around their 10% and 90% points. Its count includes its share of the bonds, so a formally empty shell has one too.", "Energies are from the Fermi level, and states are counted down to −12 eV, or −17 for Sn 5s and Sn 5p. A shell may have gaps between its marks, so its centre is a mean and needn't be a level. Weight in a distant band can pull a mark far out, and the centre too.", "Densities of states are of both spins, and are converged to about 5%, except beside narrow peaks and in dips. Those at the Fermi level are averaged over about 0.1 eV, so beside a steep edge they take in its tail.", "The rest of the states lies in shells that aren't named, such as most elements' outer s, or in no orbital, as between the atoms. Most metals' empty p shells aren't projected on, so their neighbours' counts and shares take in part of that weight.", "The empty d shell of Ca is projected on for the shares, and not for the counts.", "The d shell of Ca is wide enough to take in part of the neighbours' states, so its weight at the Fermi level can be too high.", "These states are calculated without spin–orbit coupling, which would split Sn 5p."], "values": {"filled_shells": {"Pd 4d": {"electrons_per_atom": 9.7, "centre_eV": -2.95, "lower_mark_eV": -3.1, "upper_mark_eV": -2.8}, "Sn 5s": {"electrons_per_atom": 1.7, "centre_eV": -7.41, "lower_mark_eV": -7.7, "upper_mark_eV": -5.1}, "Sn 5p": {"electrons_per_atom": 4.5, "centre_eV": -1.97, "lower_mark_eV": -3.1, "upper_mark_eV": -0.9}}, "states_at_the_fermi_level_per_eV_per_atom": 0.34, "mean_states_per_eV_per_atom_in_ranges_from_the_fermi_level": {"−1.5 to 0 eV": 0.43, "−0.3 to 0 eV": 0.28, "0 to 0.3 eV": 0.43, "0 to 1.5 eV": 0.9}, "shares_at_the_fermi_level_percent": {"Ca 3d": 62, "Sn 5p": 5, "Pd 4d": 2, "the rest": 31}, "states_at_the_fermi_level_per_eV_per_atom_of_its_element": {"Ca 3d": 0.28, "Pd 4d": 0.086, "Sn 5s": 0.005, "Sn 5p": 0.088}}, "structure": {"cell": {"a": 18.882, "b": 5.333, "c": 7.243, "beta": 109.12}, "sites": [["Ca", "4i", 0.0959, 0, 0.4204], ["Ca", "4i", 0.1496, 0, 0.942], ["Ca", "4i", 0.2953, 0, 0.7175], ["Ca", "4i", 0.4781, 0, 0.208], ["Pd", "2a", 0, 0, 0], ["Sn", "4i", 0.3158, 0, 0.2953]], "relaxed_in": "r²SCAN", "starting_structure": "a calculated one from the Alexandria database"}, "ground_state": {"method": "r²SCAN", "program": "our DFT code", "energy_above_hull_meV_per_atom": 57, "magnetic_order": "none"}, "notes_on_the_results": {"notes": ["Within 1.5 eV of the Fermi level the density of states, per eV and atom and averaged over about 0.1 eV, is highest (1.35) at the upper end of that range. Within 1.5 eV of the Fermi level it is lowest (0.043) at −1.25 eV."]}, "run_times": {"this_property": ["Our DFT code, r²SCAN single point with density of states, 2 runs (11 atoms, 245 k-points, 1,690-point k-mesh for the density of states): 61 to 98 s each on 16 vCPUs (AMD EPYC).", "Of these, the runs added for the analysis of the shells (methods run: r²SCAN) used 26 vCPU-minutes.", "Of these, the runs added for the analysis of the Fermi level (methods run: r²SCAN) used 16 vCPU-minutes.", "A calculation may also rest on runs that weren't added for it."]}}